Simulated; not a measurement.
{"formula": "InSbS2", "space_group": "R-3m", "property": "plasma frequency and Fermi velocity", "method": {"name": "r²SCAN+rVV10", "program": "The DFT code and BoltzTraP2 26.3.1", "known_error": "In our tests on 28 metals, its plasma frequencies missed the measured ones by 13% in the median and were mostly too high, most of all in the magnets Fe and FeSn, at 1.7 and 2.6 times the measured."}, "notes": ["BoltzTraP2 interpolated the bands from 256 irreducible k-points. The sums over the Fermi surface are at 300 K, without spin–orbit coupling. The plasma frequency is Drude's, unscreened. All electrons are taken to have one mean free path λ, which isn't calculated. Correlations that make electrons heavier are left out."], "values": {"plasma_frequency_eV": 4.38, "rms_fermi_velocity_1e5_m_per_s": 11.0, "resistivity_times_mean_free_path_1e-16_ohm_m2": 28.2, "lowest_plasma_frequency_eV": 1.15, "highest_plasma_frequency_eV": 5.3, "resistivity_times_mean_free_path_along_best_axis_1e-16_ohm_m2": 19.3, "resistivity_times_mean_free_path_along_worst_axis_1e-16_ohm_m2": 422}, "structure": {"cell": {"a": 3.701, "c": 24.877}, "sites": [["In", "3a", 0, 0, 0], ["Sb", "3b", 0, 0, 0.5], ["S", "6c", 0, 0, 0.3926]], "relaxed_in": "r²SCAN+rVV10", "starting_structure": "a calculated one from the Alexandria database"}, "ground_state": {"method": "r²SCAN+rVV10", "program": "dft", "energy_above_hull_meV_per_atom": 107, "magnetic_order": "none"}, "notes_on_the_results": {"notes": ["The plasma frequency is 5.30 eV in the ab plane and 1.15 along c, with a root mean square of 4.38.", "The resistivity times λ is 19.3 × 10⁻¹⁶ Ω m² in the ab plane and 422 along c, with a harmonic mean of 28.2."]}, "run_times": {"this_property": ["r²SCAN+rVV10 single point with band energies, 3 runs (4 atoms, 512 k-points): from 9 s (bands at 88 k-points) to 16 s (bands at 320 k-points) on 4 vCPUs (AMD EPYC), summing to 36 s.", "BoltzTraP2, band interpolation and Boltzmann transport, 2 runs (4 atoms, 2 bands): 6 s (256 irreducible k-points) and 7 s (88 irreducible k-points) on 4 vCPUs (Intel Xeon).", "Together these used 3.3 vCPU-minutes."]}}